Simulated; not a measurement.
{"material": "amorphous Hf₆₀La₄₀ oxide", "nominal_atomic_percent": {"Hf": 21.43, "La": 14.29, "O": 64.29}, "how_its_cells_were_made": "The learned potential PET-MAD-S 1.6 cooled 6 melts of about 98 atoms (starting temperature 4300 to 4500 K) at 95 to 300 K/ps, with its pressure corrected to DFT's, to 45% of their starting temperature, and then to 300 K in a few ps. VASP, in r²SCAN+rVV10 without spin, then relaxed each glass's atoms and volume at 0 K. Springs kept the hot anions from pairing. So fast a quench leaves more disorder than a real glass has, and the composition may really crystallise or unmix.", "cell": "Number 1 of 6. One cell's values scatter about the glass's.", "atoms_in_the_cell": {"Hf": 21, "La": 14, "O": 63}, "structure": {"method": "A learned potential's quench, last relaxed in r²SCAN+rVV10 by our DFT code.", "cubic_cell_side_angstrom": 11.13, "positions_angstrom": {"Hf": [[11.12, 2.27, 5.96], [10.37, 9.52, 9.98], [4.5, 7.85, 9.74], [7.37, 8.99, 8.91], [8.83, 0.67, 8.58], [9.77, 3.73, 2.54], [4.82, 4.51, 2.33], [4.14, 3.69, 5.5], [10.34, 8.49, 3.47], [1.22, 6.39, 8.93], [6.1, 6.69, 7.01], [4.26, 8.33, 3.4], [3.88, 0.55, 10.88], [2.65, 0.17, 5.43], [5.66, 1.55, 7.72], [7.72, 3.52, 5.02], [2.15, 2.83, 8.0], [1.39, 9.81, 1.46], [9.77, 0.47, 2.51], [2.94, 7.37, 6.24], [5.53, 9.78, 6.12]], "La": [[1.94, 2.47, 2.91], [8.73, 10.48, 5.63], [2.19, 6.35, 1.55], [5.66, 0.93, 3.37], [9.85, 7.49, 6.93], [9.16, 4.02, 8.37], [7.52, 9.49, 1.14], [4.37, 4.37, 10.06], [1.99, 10.1, 8.44], [0.3, 1.68, 10.7], [7.38, 6.91, 3.87], [9.84, 6.33, 0.44], [0.83, 5.43, 4.66], [7.22, 2.11, 0.02]], "O": [[2.2, 4.58, 9.05], [5.16, 1.73, 9.75], [2.51, 7.22, 4.25], [2.0, 3.5, 6.04], [3.22, 3.94, 1.18], [3.65, 1.74, 4.53], [5.52, 8.61, 7.92], [6.1, 8.84, 2.88], [0.04, 3.37, 4.18], [3.07, 8.77, 1.87], [0.28, 10.33, 3.03], [3.86, 9.93, 9.99], [6.12, 2.6, 6.01], [9.97, 6.77, 4.56], [7.41, 2.26, 8.45], [10.54, 9.13, 5.39], [6.22, 8.51, 10.53], [5.92, 3.99, 0.73], [8.2, 4.65, 3.44], [8.88, 9.93, 3.33], [0.09, 5.09, 2.23], [4.33, 0.15, 6.89], [0.43, 7.97, 1.92], [6.6, 10.97, 4.99], [10.41, 5.81, 8.82], [1.16, 6.46, 6.73], [6.9, 10.86, 7.63], [2.9, 7.64, 8.39], [8.81, 7.61, 2.19], [2.31, 0.58, 1.16], [7.76, 7.09, 8.17], [10.83, 0.14, 9.09], [3.16, 4.38, 3.77], [2.5, 9.37, 6.25], [9.36, 2.14, 9.91], [10.86, 2.08, 1.85], [4.96, 6.42, 2.78], [4.2, 5.59, 6.28], [9.07, 4.08, 0.72], [8.89, 8.28, 10.5], [0.26, 8.33, 8.64], [9.64, 1.14, 6.74], [4.16, 3.01, 7.57], [0.89, 6.48, 10.86], [7.97, 10.75, 10.1], [5.32, 6.13, 8.81], [2.46, 1.57, 9.66], [0.14, 2.99, 7.97], [1.7, 0.99, 7.05], [1.18, 9.55, 10.65], [7.34, 8.38, 5.91], [4.13, 10.2, 4.34], [0.99, 1.02, 4.63], [7.1, 5.34, 5.88], [3.8, 6.51, 10.99], [4.88, 7.89, 5.47], [7.95, 0.72, 1.69], [5.31, 0.63, 1.1], [5.69, 3.47, 3.78], [8.83, 2.01, 3.87], [9.16, 9.63, 8.07], [10.34, 10.71, 0.7], [9.41, 3.72, 6.11]]}}, "density": {"method": "The volume that VASP's r²SCAN+rVV10 gave after the learned potential's quench.", "known_error": "It was 4% from the measured density (root mean square) in 45 oxide glasses and dense films.", "g_per_cm3": 8.07}, "thermal_conductivity": {"method": "Calculated by the harmonic theory of Allen and Feldman, in r²SCAN+rVV10 without spin, by our plane-wave PAW DFT code. That relaxed the cell's atoms again at its volume, to 0.003 eV/Å, and found its force constants by perturbation theory, at 500 eV and Γ. They were interpolated to 4×4×4 wavevectors, with the long-ranged forces of the Born charges. A mode's diffusivity sums its couplings to the others by the heat flux, and we gave that sum's delta function a Gaussian's standard deviation of 0.98 meV, which is four spacings of the lower half of the modes. The modes have Bose–Einstein statistics, and the structure is frozen at every temperature. Anharmonicity, the long free paths of sound waves, any electrons' heat and a film's interfaces are left out.", "known_error": "It usually reads low, and it failed its check on films. For about 55 bulk oxide glasses at room temperature, it gave a median 0.8 of the measured value, and 0.65 to 1.1 for eight in ten. About a quarter of those were measured as diffusivities, which we multiplied by our own heat capacities. For 19 oxide and nitride films the median was 0.8 too, but that range was 0.5 to 1.6, and it predicted the changes between one laboratory's films no better than assuming none. In–Zn and In–Ga–Zn oxides read 0.45 to 0.75, and no oxide of Hf or Zr could be checked. Other temperatures are nearly unchecked, and the cold values can be much lower still, as Si₃N₄'s was at 100 K.", "at_300_k_w_per_m_k": 0.767, "along_x_y_and_z_at_300_k_w_per_m_k": [0.758, 0.738, 0.806], "by_temperature_w_per_m_k": {"100 K": 0.41, "150 K": 0.55, "200 K": 0.65, "250 K": 0.719, "300 K": 0.767, "400 K": 0.826, "500 K": 0.858, "600 K": 0.876}}, "dielectric_response": {"method": "Perturbation theory in r²SCAN+rVV10 by our DFT code, on a shifted 2×2×2 mesh, with the ions' part from the harmonic modes at Γ. One soft mode can dominate that part in a cell.", "known_error": "These weren't themselves checked against measurements. In 356 oxide cells both constants were a median 2% above those of a method in VASP, whose static constant erred by about 25% against measured oxides. That one was 1.6 to 1.8 times too high for five of nine films with much La or Zr, and only 0.4 to 0.6 of the four highest measured constants, those of Nb₂O₅, SrTa₂O₆, LaLuO₃ and a bismuth borate.", "electronic_dielectric_constant": 4.31, "static_dielectric_constant": 21.7, "mean_born_charges_e": {"Hf": 4.87, "La": 4.21, "O": -2.56}}, "notes_on_the_results": {"remarks": ["1 of the 6 melts showed Bragg peaks at first, and ended amorphous only when cooled again, faster."]}, "run_times": ["r²SCAN+rVV10 relaxation, perturbation theory with a field and Allen–Feldman sums in our DFT code (98 atoms): 827 s on 16 vCPUs (AMD EPYC)."]}